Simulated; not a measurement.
{"material": "Be on H-terminated diamond(001)", "family": "contacts to diamond", "design": {"semiconductor": "diamond", "face": "(001)", "contact": "Be", "termination": "H"}, "name": "Be on H-terminated diamond(001)", "semiconductor": "diamond", "semiconductor_face": "(001)", "contact": "Be", "contact_structure": "hcp", "contact_space_group": "P6_3/mmc", "spin": "none, so any magnetic order is left out", "terminating_element": "H", "segregated_element": null, "method": "Periodic cells of alternating semiconductor and contact, each with two interfaces and its own orientation of the contact, which takes the strain. The learned potential PET-MAD chose each cell's endings and arrangement. Our DFT code then relaxed all but the semiconductor's middle in r²SCAN (PAW, 480 eV). A barrier joins r²SCAN's Fermi level to the bulk's HSE06 band edges through the electrostatic potential in that middle, with spin–orbit coupling in the valence edge. It and the interface energy are means of the cell's two interfaces. The interface energy is against the bulk semiconductor and the strained contact, whose strain energy is the learned potential's, at the chemical potentials given, which are in the middle of any range that is left free, and against the pure element for any added atoms. That with no reservoir has each cell at the potentials that favour it least, of those that the two crystals allow. A relaxation has settled once its forces are under 0.12 eV/Å and the next step promises under 0.03 eV, or once they are under 0.35 eV/Å and two steps have gained under 0.03 eV.", "check_against_measurements": {"summary": "This method failed its comparison with measurements on such contacts. Against published hole barriers of 38 contacts on bare or terminated diamond, it was 0.62 eV off (root mean square), and 0.31 eV too high on average. The difference between two contacts or terminations was 0.66 eV off, which ties with the 0.67 eV of predicting none. Compounds and interface energies are unchecked. That comparison came before terminated faces were made to keep their order, and a rerun of most of those cases was no better. The calculated gap is 5.30 eV, against a measured 5.47 (as quoted by Baumann and Nemanich, Journal of Applied Physics 83, 2072, 1998). So these values are this method's, and aren't known to be a real contact's.", "properties": {}}, "notes": ["every interface is clean and at 0 K; the search lets the outer 3 to 4 Å of each crystal mix, which for a reactive metal can take up most or all of the contact, as that may be only 11 Å thick", "the search is short and can miss the lowest arrangement, and the barriers have no image lowering or band bending", "the k-mesh is shifted to leave out the zone's centre, so states at a band's very edge aren't sampled; a negative barrier means that the Fermi level lies in the band, and its size is rough", "VASP supplied the band edges' small steps from the k-mesh to the true extrema, and the spin–orbit shift", "each face has one terminating atom for each of its outer atoms, and the search favoured arrangements that keep that layer on it under the contact"], "caution": "Some of these results are doubtful; see the notes after them.", "electron_barrier_eV": 4.93, "hole_barrier_eV": 0.36, "hse06_band_gap_eV": 5.3, "interface_energy_J_per_m2": 1.96, "interface_energy_with_no_reservoir_J_per_m2": 1.96, "values_are": "means over the cells", "cells_without_a_result": 0, "barrier_standard_error_eV": 0.1, "barrier_standard_error_is": "from the 0.14 eV by which such a contact's cells usually scatter", "chemical_potentials_against_the_elements_eV": {"C": 0.0, "Be": 0.0}, "cells": [{"contact_face": "(10-10)", "contact_strains_percent": [4.8, -0.1], "area_angstrom2": 50.7, "formula": "C176H16Be84", "electron_barrier_eV": 4.92, "hole_barrier_eV": 0.37, "interface_energy_J_per_m2": 1.98, "k_mesh": [4, 4, 1], "largest_force_eV_per_angstrom": 0.318, "relaxation_settled": true, "thickest_mixed_layer_angstrom": 0.0, "contact_atoms": 84, "contact_atoms_over_3.6_angstrom_from_the_semiconductors": 84, "structure_from_the_learned_potential": {"lattice_angstrom": [[5.035, 5.035, 0.0], [-5.035, 5.035, 0.0], [-3.819, -0.047, 38.278]], "species": ["Be", "Be", "Be", "Be", "Be", "Be", "Be", "Be", "Be", "Be", "Be", "Be", "Be", "Be", "Be", "Be", "Be", "Be", "Be", "Be", "Be", "Be", "Be", "Be", "H", "H", "H", "H", "H", "H", "H", "H", "C", "C", "C", "C", "C", "C", "C", "C", "C", "C", "C", "C", "C", "C", "C", "C", "C", "C", "C", "C", "C", "C", "C", "C", "C", "C", "C", "C", "C", "C", "C", "C", "C", "C", "C", "C", "C", "C", "C", "C", "C", "C", "C", "C", "C", "C", "C", "C", "C", "C", "C", "C", "C", "C", "C", "C", "C", "C", "C", "C", "C", "C", "C", "C", "C", "C", "C", "C", "C", "C", "C", "C", "C", "C", "C", "C", "C", "C", "C", "C", "C", "C", "C", "C", "C", "C", "C", "C", "C", "C", "C", "C", "C", "C", "C", "C", "C", "C", "C", "C", "C", "C", "C", "C", "C", "C", "C", "C", "C", "C", "C", "C", "C", "C", "C", "C", "C", "C", "C", "C", "C", "C", "C", "C", "C", "C", "C", "C", "C", "C", "C", "C", "C", "C", "C", "C", "C", "C", "C", "C", "C", "C", "C", "C", "C", "C", "C", "C", "C", "C", "C", "C", "C", "C", "C", "C", "C", "C", "C", "C", "C", "C", "C", "C", "C", "C", "C", "C", "C", "C", "C", "C", "C", "C", "C", "C", "H", "H", "H", "H", "H", "H", "H", "H", "Be", "Be", "Be", "Be", "Be", "Be", "Be", "Be", "Be", "Be", "Be", "Be", "Be", "Be", "Be", "Be", "Be", "Be", "Be", "Be", "Be", "Be", "Be", "Be", "Be", "Be", "Be", "Be", "Be", "Be", "Be", "Be", "Be", "Be", "Be", "Be", "Be", "Be", "Be", "Be", "Be", "Be", "Be", "Be", "Be", "Be", "Be", "Be", "Be", "Be", "Be", "Be", "Be", "Be", "Be", "Be", "Be", "Be", "Be", "Be"], "cartesian_positions_angstrom": [[-0.799, 4.192, -15.094], [0.881, 5.873, -15.093], [0.041, 10.068, -15.095], [-3.317, 6.71, -15.093], [-1.637, 8.39, -15.093], [2.559, 7.55, -15.094], [-2.897, 4.612, -14.556], [1.3, 3.775, -14.556], [2.98, 5.454, -14.556], [-1.218, 6.292, -14.555], [-0.38, 2.094, -14.554], [0.463, 7.972, -14.555], [0.042, 5.032, -13.167], [-2.476, 7.55, -13.166], [-1.637, 3.353, -13.163], [-4.155, 5.871, -13.164], [-0.797, 9.229, -13.164], [1.72, 6.711, -13.162], [0.462, 2.936, -12.671], [-2.056, 5.453, -12.672], [2.14, 4.613, -12.672], [-0.379, 7.131, -12.672], [3.817, 6.291, -12.662], [1.301, 8.811, -12.662], [1.244, 6.291, -9.828], [-1.249, 1.255, -9.831], [1.232, 1.263, -9.835], [-1.251, 6.291, -9.826], [-1.242, 8.807, -9.838], [1.241, 8.804, -9.831], [-1.24, 3.759, -9.84], [1.239, 3.776, -9.838], [-0.813, 1.259, -8.828], [0.805, 6.29, -8.828], [0.808, 1.26, -8.828], [-0.814, 6.294, -8.825], [-0.813, 8.812, -8.834], [0.805, 3.778, -8.836], [0.805, 8.808, -8.829], [-0.812, 3.773, -8.835], [-3.876, 5.033, -8.016], [1.164, 7.55, -8.015], [1.16, 5.031, -8.012], [3.865, 5.032, -8.017], [1.162, 2.523, -8.017], [-1.172, 2.52, -8.015], [-1.169, 5.032, -8.018], [-1.172, 7.555, -8.017], [2.514, 5.028, -7.204], [2.513, 7.553, -7.201], [-2.522, 5.033, -7.206], [2.514, 2.517, -7.204], [-0.005, -0.002, -7.028], [-0.004, 2.52, -7.028], [-0.005, 7.555, -7.027], [-0.008, 5.034, -7.025], [-2.524, 3.776, -6.278], [2.51, 3.772, -6.278], [-2.522, 6.294, -6.279], [2.512, 6.29, -6.283], [-0.007, 8.813, -6.174], [-0.007, 3.776, -6.175], [-0.007, 1.258, -6.182], [-0.007, 6.293, -6.18], [3.759, 6.293, -5.34], [1.266, 3.776, -5.337], [1.265, 6.292, -5.343], [-1.276, 6.295, -5.338], [-3.772, 6.294, -5.341], [-3.769, 3.775, -5.336], [-1.28, 3.777, -5.338], [3.754, 3.777, -5.337], [-1.272, 5.036, -4.449], [1.274, 7.548, -4.45], [1.271, 5.036, -4.449], [-3.763, 5.036, -4.448], [3.764, 5.035, -4.447], [1.272, 2.516, -4.449], [-1.274, 2.517, -4.45], [-1.272, 7.554, -4.448], [0.0, 0.0, -3.561], [0.0, 2.518, -3.561], [-2.518, 2.518, -3.561], [-2.518, 5.036, -3.561], [2.518, 2.518, -3.561], [2.518, 5.036, -3.561], [0.0, 5.036, -3.561], [0.0, 7.553, -3.561], [0.0, 1.259, -2.67], [0.0, 3.777, -2.67], [-2.518, 3.777, -2.67], [-2.518, 6.294, -2.67], [2.518, 3.777, -2.67], [2.518, 6.294, -2.67], [0.0, 6.294, -2.67], [0.0, 8.812, -2.67], [-3.777, 3.777, -1.78], [1.259, 1.259, -1.78], [3.777, 6.294, -1.78], [-1.259, 3.777, -1.78], [-1.259, 6.294, -1.78], [3.777, 3.777, -1.78], [1.259, 3.777, -1.78], [1.259, 6.294, -1.78], [-3.777, 5.036, -0.89], [1.259, 2.518, -0.89], [-1.259, 2.518, -0.89], [-1.259, 5.036, -0.89], [-1.259, 7.553, -0.89], [3.777, 5.036, -0.89], [1.259, 5.036, -0.89], [1.259, 7.553, -0.89], [-2.518, 2.518, 0.0], [-2.518, 5.036, 0.0], [0.0, 0.0, 0.0], [0.0, 2.518, 0.0], [0.0, 5.036, 0.0], [0.0, 7.553, 0.0], [2.518, 2.518, 0.0], [2.518, 5.036, 0.0], [-2.518, 3.777, 0.89], [-2.518, 6.294, 0.89], [0.0, 1.259, 0.89], [0.0, 3.777, 0.89], [0.0, 6.294, 0.89], [0.0, 8.812, 0.89], [2.518, 3.777, 0.89], [2.518, 6.294, 0.89], [3.777, 6.294, 1.78], [-1.259, 3.777, 1.78], [-3.777, 3.777, 1.78], [1.259, 1.259, 1.78], [1.259, 3.777, 1.78], [1.259, 6.294, 1.78], [-1.259, 6.294, 1.78], [3.777, 3.777, 1.78], [-1.259, 2.518, 2.67], [-1.259, 5.036, 2.67], [-3.777, 5.036, 2.67], [1.259, 2.518, 2.67], [1.259, 5.036, 2.67], [1.259, 7.553, 2.67], [-1.259, 7.553, 2.67], [3.777, 5.036, 2.67], [0.0, 0.0, 3.561], [0.0, 2.518, 3.561], [-2.518, 2.518, 3.561], [-2.518, 5.036, 3.561], [2.518, 2.518, 3.561], [2.518, 5.036, 3.561], [0.0, 5.036, 3.561], [0.0, 7.553, 3.561], [2.519, 3.776, 4.446], [2.514, 6.296, 4.446], [-2.519, 6.294, 4.446], [-2.516, 3.776, 4.443], [0.001, 1.258, 4.459], [-0.002, 6.294, 4.46], [0.001, 3.778, 4.452], [0.003, 8.813, 4.458], [3.764, 3.772, 5.34], [3.759, 6.291, 5.342], [-3.758, 3.772, 5.339], [1.271, 3.775, 5.339], [-3.762, 6.291, 5.346], [1.272, 6.29, 5.345], [-1.272, 3.774, 5.335], [-1.276, 6.292, 5.345], [3.757, 5.028, 6.231], [-3.761, 5.028, 6.229], [1.272, 2.517, 6.232], [1.277, 7.551, 6.231], [-1.274, 2.518, 6.228], [-1.277, 7.551, 6.231], [-1.276, 5.032, 6.229], [1.273, 5.031, 6.232], [-0.0, 7.547, 7.063], [5.035, 5.032, 7.066], [-0.004, 5.028, 7.066], [-0.004, 2.518, 7.069], [2.516, 2.516, 7.173], [-2.519, 5.029, 7.169], [2.515, 5.024, 7.176], [-2.515, 2.512, 7.172], [-0.001, 8.806, 7.919], [-0.001, 1.257, 7.919], [-0.002, 6.288, 7.917], [0.0, 3.775, 7.924], [-2.518, 3.773, 8.093], [2.518, 6.287, 8.098], [-2.518, 6.287, 8.095], [2.514, 3.768, 8.107], [1.167, 8.805, 8.905], [1.161, 6.289, 8.905], [-1.164, 1.248, 8.91], [-1.164, 6.286, 8.907], [-1.166, 3.771, 8.906], [-1.167, 8.803, 8.909], [1.163, 1.251, 8.908], [1.158, 3.768, 8.914], [0.81, 7.548, 9.714], [-4.224, 5.027, 9.716], [-0.816, 2.51, 9.716], [-0.804, 7.547, 9.713], [0.806, 5.031, 9.716], [-0.811, 5.028, 9.718], [4.23, 5.024, 9.718], [0.803, 2.507, 9.724], [-3.792, 5.032, 10.72], [-1.249, 7.553, 10.71], [-1.246, 2.505, 10.721], [1.234, 5.031, 10.721], [-1.238, 5.033, 10.724], [1.242, 7.551, 10.718], [1.228, 2.507, 10.73], [3.793, 5.03, 10.72], [-3.774, 4.996, 13.561], [-1.258, 2.477, 13.562], [-0.418, 8.351, 13.569], [2.1, 5.834, 13.57], [0.424, 4.157, 13.569], [-2.096, 6.674, 13.571], [1.681, 7.931, 14.061], [-1.676, 4.573, 14.061], [4.199, 5.413, 14.062], [0.841, 2.055, 14.062], [2.52, 3.734, 14.064], [0.002, 6.252, 14.066], [0.424, 9.19, 15.452], [-0.418, 3.312, 15.452], [-2.936, 5.83, 15.454], [-1.256, 7.51, 15.454], [1.262, 4.993, 15.454], [2.942, 6.672, 15.454], [1.68, 2.894, 15.995], [3.361, 4.574, 15.995], [-2.515, 3.734, 15.996], [-0.837, 5.411, 15.996], [0.843, 7.092, 15.996], [0.003, 1.216, 15.997], [-1.257, 2.473, 17.377], [-3.775, 4.99, 17.377], [2.1, 5.83, 17.376], [-0.418, 8.347, 17.377], [0.421, 4.151, 17.376], [-2.096, 6.668, 17.376], [1.681, 7.928, 17.94], [4.198, 5.41, 17.94], [0.002, 6.25, 17.939], [2.52, 3.732, 17.939], [-1.676, 4.572, 17.94], [0.842, 2.054, 17.94], [2.938, 6.667, 19.297], [0.421, 9.185, 19.297], [1.26, 4.988, 19.296], [-1.258, 7.506, 19.296], [-0.419, 3.31, 19.297], [-2.936, 5.828, 19.297], [0.841, 7.087, 19.882], [3.358, 4.57, 19.882], [-0.838, 5.409, 19.882], [1.68, 2.891, 19.882], [-2.516, 3.73, 19.882], [0.002, 1.213, 19.882], [2.098, 5.826, 21.236], [-0.419, 8.344, 21.237], [0.419, 4.147, 21.237], [-2.099, 6.665, 21.237], [-1.259, 2.469, 21.238], [-3.777, 4.987, 21.238], [0.0, 6.246, 21.801], [2.518, 3.729, 21.801], [-1.678, 4.568, 21.802], [0.84, 2.05, 21.802], [1.679, 7.925, 21.802], [4.196, 5.407, 21.802]]}, "structure_relaxed_in_r2scan": {"lattice_angstrom": [[5.035, 5.035, 0.0], [-5.035, 5.035, 0.0], [-3.817, -0.043, 38.296]], "species": ["Be", "Be", "Be", "Be", "Be", "Be", "Be", "Be", "Be", "Be", "Be", "Be", "Be", "Be", "Be", "Be", "Be", "Be", "Be", "Be", "Be", "Be", "Be", "Be", "H", "H", "H", "H", "H", "H", "H", "H", "C", "C", "C", "C", "C", "C", "C", "C", "C", "C", "C", "C", "C", "C", "C", "C", "C", "C", "C", "C", "C", "C", "C", "C", "C", "C", "C", "C", "C", "C", "C", "C", "C", "C", "C", "C", "C", "C", "C", "C", "C", "C", "C", "C", "C", "C", "C", "C", "C", "C", "C", "C", "C", "C", "C", "C", "C", "C", "C", "C", "C", "C", "C", "C", "C", "C", "C", "C", "C", "C", "C", "C", "C", "C", "C", "C", "C", "C", "C", "C", "C", "C", "C", "C", "C", "C", "C", "C", "C", "C", "C", "C", "C", "C", "C", "C", "C", "C", "C", "C", "C", "C", "C", "C", "C", "C", "C", "C", "C", "C", "C", "C", "C", "C", "C", "C", "C", "C", "C", "C", "C", "C", "C", "C", "C", "C", "C", "C", "C", "C", "C", "C", "C", "C", "C", "C", "C", "C", "C", "C", "C", "C", "C", "C", "C", "C", "C", "C", "C", "C", "C", "C", "C", "C", "C", "C", "C", "C", "C", "C", "C", "C", "C", "C", "C", "C", "C", "C", "C", "C", "C", "C", "C", "C", "C", "C", "H", "H", "H", "H", "H", "H", "H", "H", "Be", "Be", "Be", "Be", "Be", "Be", "Be", "Be", "Be", "Be", "Be", "Be", "Be", "Be", "Be", "Be", "Be", "Be", "Be", "Be", "Be", "Be", "Be", "Be", "Be", "Be", "Be", "Be", "Be", "Be", "Be", "Be", "Be", "Be", "Be", "Be", "Be", "Be", "Be", "Be", "Be", "Be", "Be", "Be", "Be", "Be", "Be", "Be", "Be", "Be", "Be", "Be", "Be", "Be", "Be", "Be", "Be", "Be", "Be", "Be"], "cartesian_positions_angstrom": [[-0.798, 4.194, -15.107], [0.882, 5.873, -15.106], [0.042, 10.069, -15.108], [-3.316, 6.711, -15.106], [-1.636, 8.391, -15.106], [2.56, 7.551, -15.107], [-2.896, 4.613, -14.6], [1.301, 3.774, -14.601], [2.98, 5.453, -14.6], [-1.217, 6.292, -14.601], [-0.378, 2.096, -14.598], [0.462, 7.971, -14.599], [0.042, 5.033, -13.174], [-2.476, 7.551, -13.172], [-1.637, 3.354, -13.171], [-4.154, 5.872, -13.173], [-0.797, 9.23, -13.172], [1.721, 6.712, -13.172], [0.463, 2.936, -12.736], [-2.055, 5.453, -12.738], [2.139, 4.614, -12.739], [-0.378, 7.13, -12.737], [3.818, 6.291, -12.733], [1.301, 8.811, -12.734], [1.235, 6.295, -9.844], [-1.239, 1.254, -9.834], [1.234, 1.256, -9.849], [-1.237, 6.293, -9.836], [-1.236, 8.807, -9.841], [1.234, 8.811, -9.852], [-1.236, 3.774, -9.838], [1.236, 3.774, -9.847], [-0.812, 1.256, -8.825], [0.81, 6.294, -8.836], [0.81, 1.255, -8.841], [-0.812, 6.294, -8.827], [-0.814, 8.808, -8.832], [0.808, 3.775, -8.838], [0.807, 8.812, -8.843], [-0.814, 3.776, -8.829], [-3.875, 5.032, -8.025], [1.16, 7.556, -8.027], [1.161, 5.034, -8.026], [3.857, 5.03, -8.023], [1.161, 2.515, -8.028], [-1.175, 2.517, -8.021], [-1.176, 5.035, -8.02], [-1.176, 7.552, -8.02], [2.509, 5.035, -7.213], [2.509, 7.551, -7.217], [-2.527, 5.034, -7.214], [2.507, 2.52, -7.216], [-0.008, -0.002, -7.031], [-0.004, 2.518, -7.03], [-0.005, 7.554, -7.029], [-0.005, 5.034, -7.029], [-2.523, 3.773, -6.288], [2.514, 3.776, -6.285], [-2.52, 6.295, -6.29], [2.516, 6.294, -6.285], [-0.005, 8.812, -6.178], [-0.002, 3.776, -6.177], [-0.004, 1.258, -6.182], [-0.003, 6.294, -6.18], [3.763, 6.294, -5.34], [1.269, 3.776, -5.339], [1.268, 6.294, -5.342], [-1.274, 6.293, -5.342], [-3.767, 6.294, -5.344], [-3.768, 3.778, -5.34], [-1.276, 3.778, -5.343], [3.76, 3.775, -5.339], [-1.272, 5.035, -4.45], [1.273, 7.553, -4.451], [1.273, 5.036, -4.451], [-3.763, 5.037, -4.45], [3.763, 5.035, -4.45], [1.273, 2.515, -4.45], [-1.273, 2.519, -4.451], [-1.273, 7.551, -4.45], [0.0, 0.0, -3.561], [0.0, 2.518, -3.561], [-2.518, 2.518, -3.561], [-2.518, 5.036, -3.561], [2.518, 2.518, -3.561], [2.518, 5.036, -3.561], [0.0, 5.036, -3.561], [0.0, 7.553, -3.561], [0.0, 1.259, -2.67], [0.0, 3.777, -2.67], [-2.518, 3.777, -2.67], [-2.518, 6.294, -2.67], [2.518, 3.777, -2.67], [2.518, 6.294, -2.67], [0.0, 6.294, -2.67], [0.0, 8.812, -2.67], [-3.777, 3.777, -1.78], [1.259, 1.259, -1.78], [3.777, 6.294, -1.78], [-1.259, 3.777, -1.78], [-1.259, 6.294, -1.78], [3.777, 3.777, -1.78], [1.259, 3.777, -1.78], [1.259, 6.294, -1.78], [-3.777, 5.036, -0.89], [1.259, 2.518, -0.89], [-1.259, 2.518, -0.89], [-1.259, 5.036, -0.89], [-1.259, 7.553, -0.89], [3.777, 5.036, -0.89], [1.259, 5.036, -0.89], [1.259, 7.553, -0.89], [-2.518, 2.518, 0.0], [-2.518, 5.036, 0.0], [0.0, 0.0, 0.0], [0.0, 2.518, 0.0], [0.0, 5.036, 0.0], [0.0, 7.553, 0.0], [2.518, 2.518, 0.0], [2.518, 5.036, 0.0], [-2.518, 3.777, 0.89], [-2.518, 6.294, 0.89], [0.0, 1.259, 0.89], [0.0, 3.777, 0.89], [0.0, 6.294, 0.89], [0.0, 8.812, 0.89], [2.518, 3.777, 0.89], [2.518, 6.294, 0.89], [3.777, 6.294, 1.78], [-1.259, 3.777, 1.78], [-3.777, 3.777, 1.78], [1.259, 1.259, 1.78], [1.259, 3.777, 1.78], [1.259, 6.294, 1.78], [-1.259, 6.294, 1.78], [3.777, 3.777, 1.78], [-1.259, 2.518, 2.67], [-1.259, 5.036, 2.67], [-3.777, 5.036, 2.67], [1.259, 2.518, 2.67], [1.259, 5.036, 2.67], [1.259, 7.553, 2.67], [-1.259, 7.553, 2.67], [3.777, 5.036, 2.67], [0.0, 0.0, 3.561], [0.0, 2.518, 3.561], [-2.518, 2.518, 3.561], [-2.518, 5.036, 3.561], [2.518, 2.518, 3.561], [2.518, 5.036, 3.561], [0.0, 5.036, 3.561], [0.0, 7.553, 3.561], [2.516, 3.777, 4.445], [2.519, 6.294, 4.448], [-2.52, 6.294, 4.448], [-2.518, 3.777, 4.445], [-0.001, 1.259, 4.456], [-0.001, 6.294, 4.457], [-0.002, 3.777, 4.455], [-0.001, 8.812, 4.456], [3.76, 3.773, 5.338], [3.763, 6.291, 5.345], [-3.762, 3.774, 5.339], [1.271, 3.774, 5.339], [-3.765, 6.29, 5.344], [1.273, 6.293, 5.342], [-1.274, 3.775, 5.341], [-1.274, 6.294, 5.343], [3.759, 5.029, 6.232], [-3.76, 5.03, 6.232], [1.272, 2.516, 6.231], [1.273, 7.553, 6.231], [-1.272, 2.517, 6.232], [-1.275, 7.553, 6.232], [-1.272, 5.033, 6.232], [1.27, 5.033, 6.23], [-0.001, 7.553, 7.067], [5.034, 5.034, 7.065], [-0.001, 5.033, 7.07], [0.0, 2.516, 7.069], [2.517, 2.515, 7.178], [-2.516, 5.031, 7.179], [2.513, 5.03, 7.178], [-2.518, 2.514, 7.178], [-0.003, 8.811, 7.92], [-0.002, 1.256, 7.918], [-0.001, 6.294, 7.918], [-0.0, 3.774, 7.921], [-2.513, 3.772, 8.106], [2.52, 6.29, 8.103], [-2.521, 6.291, 8.104], [2.516, 3.773, 8.106], [1.171, 8.808, 8.908], [1.171, 6.292, 8.909], [-1.169, 1.254, 8.915], [-1.172, 6.296, 8.91], [-1.168, 3.776, 8.916], [-1.172, 8.811, 8.914], [1.166, 1.258, 8.912], [1.169, 3.776, 8.914], [0.81, 7.55, 9.717], [-4.229, 5.031, 9.714], [-0.812, 2.515, 9.722], [-0.81, 7.552, 9.719], [0.809, 5.036, 9.719], [-0.812, 5.038, 9.722], [4.222, 5.032, 9.726], [0.809, 2.517, 9.722], [-3.801, 5.031, 10.722], [-1.239, 7.556, 10.726], [-1.239, 2.516, 10.73], [1.237, 5.034, 10.727], [-1.238, 5.037, 10.728], [1.236, 7.552, 10.724], [1.233, 2.519, 10.729], [3.797, 5.032, 10.733], [-3.775, 4.991, 13.62], [-1.257, 2.472, 13.62], [-0.419, 8.346, 13.623], [2.099, 5.83, 13.625], [0.422, 4.152, 13.624], [-2.096, 6.669, 13.625], [1.68, 7.928, 14.058], [-1.678, 4.57, 14.059], [4.198, 5.41, 14.059], [0.84, 2.052, 14.059], [2.519, 3.732, 14.059], [0.002, 6.249, 14.061], [0.422, 9.187, 15.485], [-0.419, 3.311, 15.486], [-2.936, 5.829, 15.487], [-1.258, 7.508, 15.488], [1.261, 4.991, 15.488], [2.939, 6.669, 15.487], [1.68, 2.892, 15.992], [3.359, 4.571, 15.993], [-2.516, 3.731, 15.994], [-0.838, 5.41, 15.993], [0.841, 7.089, 15.993], [0.002, 1.214, 15.994], [-1.257, 2.473, 17.397], [-3.775, 4.99, 17.398], [2.1, 5.83, 17.397], [-0.418, 8.348, 17.397], [0.421, 4.151, 17.397], [-2.097, 6.669, 17.397], [1.68, 7.928, 17.932], [4.198, 5.41, 17.931], [0.002, 6.249, 17.931], [2.519, 3.731, 17.931], [-1.677, 4.571, 17.931], [0.841, 2.053, 17.931], [2.939, 6.669, 19.318], [0.421, 9.187, 19.318], [1.261, 4.99, 19.318], [-1.257, 7.508, 19.318], [-0.418, 3.312, 19.318], [-2.936, 5.83, 19.318], [0.841, 7.089, 19.864], [3.359, 4.571, 19.864], [-0.838, 5.41, 19.864], [1.68, 2.892, 19.864], [-2.516, 3.731, 19.864], [0.002, 1.214, 19.864], [2.1, 5.83, 21.251], [-0.418, 8.348, 21.251], [0.422, 4.151, 21.251], [-2.096, 6.669, 21.251], [-1.257, 2.473, 21.251], [-3.775, 4.99, 21.251], [0.002, 6.25, 21.785], [2.52, 3.732, 21.785], [-1.676, 4.571, 21.784], [0.841, 2.054, 21.785], [1.68, 7.928, 21.785], [4.198, 5.41, 21.785]]}}, {"contact_face": "(0001)", "contact_strains_percent": [2.2, -6.9], "area_angstrom2": 50.7, "formula": "C160H16Be108", "electron_barrier_eV": 4.94, "hole_barrier_eV": 0.35, "interface_energy_J_per_m2": 1.95, "rough_electron_barriers_at_the_semiconductors_upper_and_lower_faces_from_the_field_in_its_middle_eV": [4.88, 5.0], "k_mesh": [6, 4, 1], "largest_force_eV_per_angstrom": 0.237, "relaxation_settled": true, "thickest_mixed_layer_angstrom": 0.0, "contact_atoms": 108, "contact_atoms_over_3.6_angstrom_from_the_semiconductors": 108, "structure_from_the_learned_potential": {"lattice_angstrom": [[2.518, 5.035, 0.0], [-7.553, 5.035, 0.0], [-4.257, -0.321, 39.145]], "species": ["Be", "Be", "Be", "Be", "Be", "Be", "Be", "Be", "Be", "Be", "Be", "Be", "Be", "Be", "Be", "Be", "Be", "Be", "Be", "Be", "Be", "Be", "Be", "Be", "H", "H", "H", "H", "H", "H", "H", "H", "C", "C", "C", "C", "C", "C", "C", "C", "C", "C", "C", "C", "C", "C", "C", "C", "C", "C", "C", "C", "C", "C", "C", "C", "C", "C", "C", "C", "C", "C", "C", "C", "C", "C", "C", "C", "C", "C", "C", "C", "C", "C", "C", "C", "C", "C", "C", "C", "C", "C", "C", "C", "C", "C", "C", "C", "C", "C", "C", "C", "C", "C", "C", "C", "C", "C", "C", "C", "C", "C", "C", "C", "C", "C", "C", "C", "C", "C", "C", "C", "C", "C", "C", "C", "C", "C", "C", "C", "C", "C", "C", "C", "C", "C", "C", "C", "C", "C", "C", "C", "C", "C", "C", "C", "C", "C", "C", "C", "C", "C", "C", "C", "C", "C", "C", "C", "C", "C", "C", "C", "C", "C", "C", "C", "C", "C", "C", "C", "C", "C", "C", "C", "C", "C", "C", "C", "C", "C", "C", "C", "C", "C", "C", "C", "C", "C", "C", "C", "C", "C", "C", "C", "C", "C", "C", "C", "C", "C", "C", "C", "H", "H", "H", "H", "H", "H", "H", "H", "Be", "Be", "Be", "Be", "Be", "Be", "Be", "Be", "Be", "Be", "Be", "Be", "Be", "Be", "Be", "Be", "Be", "Be", "Be", "Be", "Be", "Be", "Be", "Be", "Be", "Be", "Be", "Be", "Be", "Be", "Be", "Be", "Be", "Be", "Be", "Be", "Be", "Be", "Be", "Be", "Be", "Be", "Be", "Be", "Be", "Be", "Be", "Be", "Be", "Be", "Be", "Be", "Be", "Be", "Be", "Be", "Be", "Be", "Be", "Be", "Be", "Be", "Be", "Be", "Be", "Be", "Be", "Be", "Be", "Be", "Be", "Be", "Be", "Be", "Be", "Be", "Be", "Be", "Be", "Be", "Be", "Be", "Be", "Be"], "cartesian_positions_angstrom": [[-3.334, 6.476, -13.759], [0.233, 1.861, -13.758], [0.653, 6.056, -13.758], [-1.236, 7.316, -13.758], [-5.432, 5.636, -13.758], [-1.446, 5.217, -13.758], [-3.544, 4.378, -13.757], [-1.655, 3.119, -13.757], [-3.125, 8.574, -13.758], [0.443, 3.959, -13.758], [-5.013, 9.833, -13.757], [-5.223, 7.735, -13.757], [-2.717, 5.36, -11.928], [-2.507, 7.457, -11.929], [-2.927, 3.262, -11.927], [-4.604, 6.617, -11.928], [-0.619, 6.199, -11.926], [-6.703, 5.78, -11.927], [-0.829, 4.1, -11.926], [-4.815, 4.519, -11.926], [-1.038, 2.002, -11.925], [-4.395, 8.716, -11.925], [1.059, 2.842, -11.925], [1.269, 4.939, -11.923], [-6.285, 7.518, -8.943], [-3.768, 7.531, -8.937], [-1.257, 7.523, -8.945], [-1.256, 5.057, -8.947], [1.268, 5.058, -8.944], [-6.296, 5.061, -8.942], [-3.78, 5.061, -8.938], [-1.248, 2.475, -8.953], [-6.289, 7.096, -7.938], [-1.258, 5.486, -7.944], [-1.258, 7.104, -7.938], [-3.774, 7.101, -7.934], [1.264, 5.482, -7.939], [-6.292, 5.482, -7.935], [-3.777, 5.484, -7.933], [-1.256, 2.061, -7.943], [0.004, 2.42, -7.129], [-2.513, 2.42, -7.127], [-5.036, 5.127, -7.126], [-0.0, 5.135, -7.132], [-5.037, 7.46, -7.125], [-2.515, 7.461, -7.126], [-2.517, 5.131, -7.127], [0.003, 0.096, -7.128], [-2.515, 3.774, -6.314], [-5.035, 3.774, -6.312], [0.002, 3.779, -6.316], [-5.037, 8.814, -6.314], [-5.035, 6.292, -6.142], [-0.001, 1.258, -6.14], [-0.002, 6.293, -6.139], [-2.515, 6.296, -6.14], [-3.776, 3.772, -5.386], [-1.258, 3.78, -5.385], [-3.776, 8.811, -5.39], [1.258, 3.778, -5.384], [-3.775, 6.296, -5.292], [-1.257, 6.294, -5.29], [-6.295, 6.292, -5.294], [-1.261, 1.259, -5.294], [-3.775, 5.025, -4.45], [-3.777, 7.564, -4.448], [-1.26, 2.527, -4.451], [-3.775, 2.523, -4.444], [-1.259, 5.03, -4.445], [1.259, 5.031, -4.446], [1.258, 2.526, -4.449], [-6.294, 5.021, -4.451], [-5.036, 7.553, -3.561], [-7.553, 5.036, -3.561], [-2.518, 5.036, -3.561], [-2.518, 7.553, -3.561], [-5.036, 5.036, -3.561], [0.0, 2.518, -3.561], [0.0, 5.036, -3.561], [-2.518, 2.518, -3.561], [-5.036, 8.812, -2.67], [0.0, 1.259, -2.67], [-2.518, 6.294, -2.67], [-5.036, 3.777, -2.67], [-5.036, 6.294, -2.67], [0.0, 3.777, -2.67], [0.0, 6.294, -2.67], [-2.518, 3.777, -2.67], [-3.777, 6.294, -1.78], [-3.777, 8.812, -1.78], [-1.259, 3.777, -1.78], [-1.259, 6.294, -1.78], [-3.777, 3.777, -1.78], [-6.294, 6.294, -1.78], [1.259, 3.777, -1.78], [-1.259, 1.259, -1.78], [-3.777, 7.553, -0.89], [-6.294, 5.036, -0.89], [-1.259, 5.036, -0.89], [-3.777, 2.518, -0.89], [-3.777, 5.036, -0.89], [-6.294, 7.553, -0.89], [1.259, 5.036, -0.89], [-1.259, 2.518, -0.89], [-2.518, 5.036, 0.0], [-2.518, 7.553, 0.0], [0.0, 2.518, 0.0], [0.0, 5.036, 0.0], [-2.518, 2.518, 0.0], [-5.036, 5.036, 0.0], [-5.036, 7.553, 0.0], [-7.553, 5.036, 0.0], [-2.518, 6.294, 0.89], [-5.036, 3.777, 0.89], [0.0, 3.777, 0.89], [0.0, 6.294, 0.89], [-2.518, 3.777, 0.89], [-5.036, 6.294, 0.89], [-5.036, 8.812, 0.89], [0.0, 1.259, 0.89], [-1.259, 3.777, 1.78], [-1.259, 6.294, 1.78], [-6.294, 6.294, 1.78], [1.259, 3.777, 1.78], [-1.259, 1.259, 1.78], [-3.777, 3.777, 1.78], [-3.777, 6.294, 1.78], [-3.777, 8.812, 1.78], [-1.259, 5.036, 2.67], [-1.259, 7.553, 2.67], [-6.294, 7.553, 2.67], [1.259, 5.036, 2.67], [-1.259, 2.518, 2.67], [-3.777, 5.036, 2.67], [-3.777, 7.553, 2.67], [-6.294, 5.036, 2.67], [0.0, 2.518, 3.561], [0.0, 5.036, 3.561], [-5.036, 5.036, 3.561], [-5.036, 7.553, 3.561], [-7.553, 5.036, 3.561], [-2.518, 2.518, 3.561], [-2.518, 5.036, 3.561], [-2.518, 7.553, 3.561], [0.003, 3.789, 4.447], [-5.031, 6.282, 4.446], [-2.519, 3.789, 4.445], [0.001, 6.281, 4.451], [-5.033, 3.79, 4.447], [-5.034, 8.826, 4.45], [0.0, 1.246, 4.452], [-2.519, 6.282, 4.45], [1.26, 3.79, 5.337], [-1.259, 3.789, 5.332], [-3.775, 3.792, 5.336], [-1.26, 6.281, 5.338], [-1.259, 1.246, 5.342], [-6.289, 6.279, 5.337], [-3.774, 8.824, 5.335], [-3.777, 6.282, 5.34], [1.259, 2.518, 6.178], [-1.26, 2.52, 6.178], [-1.259, 7.554, 6.176], [-3.777, 7.555, 6.181], [-1.262, 5.033, 6.277], [-6.294, 5.033, 6.276], [1.257, 5.033, 6.281], [-3.779, 5.036, 6.28], [-2.519, 2.516, 7.028], [-0.002, 2.515, 7.026], [-5.037, 7.552, 7.031], [-2.517, 7.548, 7.029], [2.519, 5.031, 7.203], [-0.004, 5.032, 7.204], [-2.52, 5.03, 7.205], [-5.038, 5.031, 7.206], [-0.007, 6.387, 8.015], [-5.037, 6.388, 8.017], [0.004, 1.352, 8.017], [-2.521, 6.386, 8.017], [0.002, 3.675, 8.018], [-5.04, 3.676, 8.02], [-5.034, 8.714, 8.02], [-2.516, 3.678, 8.019], [-6.292, 6.745, 8.828], [-3.777, 3.321, 8.829], [-1.264, 6.742, 8.83], [-3.778, 6.742, 8.828], [1.262, 3.32, 8.828], [-1.257, 3.324, 8.83], [-1.262, 1.711, 8.818], [-3.779, 8.356, 8.836], [-6.295, 6.331, 9.838], [-3.775, 3.746, 9.833], [-1.262, 6.314, 9.834], [-3.779, 6.326, 9.835], [1.258, 3.743, 9.833], [-1.252, 3.749, 9.835], [-3.78, 8.783, 9.84], [-1.261, 1.29, 9.824], [-1.301, 1.261, 12.829], [-6.965, 5.038, 12.831], [1.007, 4.199, 12.831], [-1.091, 3.359, 12.832], [-4.868, 5.876, 12.832], [0.798, 2.101, 12.833], [-0.882, 5.457, 12.832], [-3.189, 2.52, 12.832], [-4.657, 7.974, 12.833], [-2.98, 4.619, 12.833], [-5.077, 3.778, 12.834], [-2.769, 6.717, 12.834], [-0.033, 1.122, 14.667], [-5.279, 9.095, 14.667], [0.387, 5.319, 14.667], [-5.488, 6.997, 14.668], [-5.699, 4.899, 14.667], [0.177, 3.221, 14.668], [-3.6, 5.738, 14.667], [-1.711, 4.479, 14.667], [-1.92, 2.381, 14.668], [-3.81, 3.64, 14.667], [-1.502, 6.577, 14.668], [-3.39, 7.836, 14.668], [0.814, 2.098, 16.462], [-6.949, 5.036, 16.461], [-4.641, 7.973, 16.462], [-1.074, 3.357, 16.462], [-1.284, 1.259, 16.462], [1.024, 4.196, 16.462], [-2.962, 4.616, 16.461], [-3.172, 2.518, 16.461], [-0.864, 5.455, 16.461], [-4.851, 5.875, 16.461], [-5.061, 3.777, 16.462], [-2.753, 6.714, 16.462], [-0.035, 1.122, 18.245], [-5.28, 9.094, 18.245], [-5.49, 6.996, 18.245], [-1.923, 2.38, 18.245], [0.385, 5.318, 18.245], [0.175, 3.22, 18.245], [-3.811, 3.639, 18.245], [-1.503, 6.577, 18.245], [-1.713, 4.479, 18.245], [-5.7, 4.898, 18.245], [-3.392, 7.836, 18.245], [-3.602, 5.737, 18.245], [0.812, 2.098, 20.027], [-6.951, 5.035, 20.027], [-4.643, 7.972, 20.027], [-1.076, 3.357, 20.027], [-1.286, 1.258, 20.027], [1.022, 4.196, 20.027], [-2.965, 4.616, 20.027], [-3.174, 2.517, 20.027], [-0.866, 5.455, 20.027], [-4.853, 5.874, 20.027], [-5.063, 3.776, 20.027], [-2.755, 6.714, 20.027], [-0.036, 1.12, 21.807], [-5.281, 9.093, 21.807], [-5.491, 6.995, 21.807], [-1.924, 2.379, 21.807], [0.384, 5.316, 21.807], [0.174, 3.218, 21.808], [-3.812, 3.638, 21.807], [-1.504, 6.575, 21.807], [-1.714, 4.477, 21.807], [-5.7, 4.897, 21.807], [-3.393, 7.834, 21.808], [-3.602, 5.736, 21.807], [0.813, 2.097, 23.592], [-6.95, 5.034, 23.592], [-4.642, 7.972, 23.593], [-1.075, 3.356, 23.592], [-1.285, 1.258, 23.592], [1.023, 4.195, 23.592], [-2.963, 4.614, 23.592], [-3.173, 2.516, 23.592], [-0.866, 5.454, 23.592], [-4.852, 5.873, 23.592], [-5.062, 3.775, 23.592], [-2.754, 6.713, 23.592]]}, "structure_relaxed_in_r2scan": {"lattice_angstrom": [[2.518, 5.035, 0.0], [-7.553, 5.035, 0.0], [-4.25, -0.31, 39.382]], "species": ["Be", "Be", "Be", "Be", "Be", "Be", "Be", "Be", "Be", "Be", "Be", "Be", "Be", "Be", "Be", "Be", "Be", "Be", "Be", "Be", "Be", "Be", "Be", "Be", "H", "H", "H", "H", "H", "H", "H", "H", "C", "C", "C", "C", "C", "C", "C", "C", "C", "C", "C", "C", "C", "C", "C", "C", "C", "C", "C", "C", "C", "C", "C", "C", "C", "C", "C", "C", "C", "C", "C", "C", "C", "C", "C", "C", "C", "C", "C", "C", "C", "C", "C", "C", "C", "C", "C", "C", "C", "C", "C", "C", "C", "C", "C", "C", "C", "C", "C", "C", "C", "C", "C", "C", "C", "C", "C", "C", "C", "C", "C", "C", "C", "C", "C", "C", "C", "C", "C", "C", "C", "C", "C", "C", "C", "C", "C", "C", "C", "C", "C", "C", "C", "C", "C", "C", "C", "C", "C", "C", "C", "C", "C", "C", "C", "C", "C", "C", "C", "C", "C", "C", "C", "C", "C", "C", "C", "C", "C", "C", "C", "C", "C", "C", "C", "C", "C", "C", "C", "C", "C", "C", "C", "C", "C", "C", "C", "C", "C", "C", "C", "C", "C", "C", "C", "C", "C", "C", "C", "C", "C", "C", "C", "C", "C", "C", "C", "C", "C", "C", "H", "H", "H", "H", "H", "H", "H", "H", "Be", "Be", "Be", "Be", "Be", "Be", "Be", "Be", "Be", "Be", "Be", "Be", "Be", "Be", "Be", "Be", "Be", "Be", "Be", "Be", "Be", "Be", "Be", "Be", "Be", "Be", "Be", "Be", "Be", "Be", "Be", "Be", "Be", "Be", "Be", "Be", "Be", "Be", "Be", "Be", "Be", "Be", "Be", "Be", "Be", "Be", "Be", "Be", "Be", "Be", "Be", "Be", "Be", "Be", "Be", "Be", "Be", "Be", "Be", "Be", "Be", "Be", "Be", "Be", "Be", "Be", "Be", "Be", "Be", "Be", "Be", "Be", "Be", "Be", "Be", "Be", "Be", "Be", "Be", "Be", "Be", "Be", "Be", "Be"], "cartesian_positions_angstrom": [[-3.334, 6.486, -13.872], [0.233, 1.871, -13.871], [0.653, 6.066, -13.872], [-1.236, 7.326, -13.87], [-5.432, 5.647, -13.871], [-1.446, 5.227, -13.87], [-3.544, 4.388, -13.871], [-1.655, 3.129, -13.871], [-3.124, 8.584, -13.872], [0.443, 3.969, -13.872], [-5.012, 9.843, -13.871], [-5.222, 7.745, -13.87], [-2.716, 5.348, -11.97], [-2.506, 7.446, -11.969], [-2.925, 3.25, -11.972], [-4.604, 6.606, -11.973], [-0.617, 6.187, -11.973], [-6.702, 5.768, -11.972], [-0.826, 4.089, -11.973], [-4.813, 4.508, -11.971], [-1.037, 1.99, -11.97], [-4.394, 8.705, -11.974], [1.061, 2.831, -11.97], [1.271, 4.928, -11.969], [-6.293, 7.533, -8.947], [-3.776, 7.537, -8.938], [-1.254, 7.539, -8.944], [-1.25, 5.06, -8.944], [1.256, 5.055, -8.945], [-6.302, 5.056, -8.944], [-3.772, 5.054, -8.941], [-1.259, 2.499, -8.943], [-6.294, 7.11, -7.94], [-1.256, 5.493, -7.941], [-1.259, 7.111, -7.94], [-3.777, 7.109, -7.933], [1.255, 5.486, -7.942], [-6.296, 5.487, -7.94], [-3.773, 5.485, -7.938], [-1.259, 2.071, -7.938], [-0.001, 2.432, -7.132], [-2.519, 2.428, -7.134], [-5.036, 5.126, -7.13], [-0.003, 5.126, -7.128], [-5.037, 7.466, -7.128], [-2.515, 7.464, -7.129], [-2.511, 5.127, -7.128], [-0.003, 0.092, -7.13], [-2.516, 3.775, -6.324], [-5.034, 3.778, -6.32], [0.0, 3.778, -6.318], [-5.038, 8.814, -6.319], [-5.035, 6.296, -6.144], [0.0, 1.264, -6.143], [-0.003, 6.299, -6.142], [-2.516, 6.297, -6.142], [-3.774, 3.776, -5.391], [-1.259, 3.776, -5.391], [-3.776, 8.817, -5.394], [1.256, 3.775, -5.39], [-3.777, 6.296, -5.292], [-1.26, 6.296, -5.286], [-6.292, 6.298, -5.29], [-1.26, 1.263, -5.29], [-3.776, 5.027, -4.451], [-3.777, 7.566, -4.454], [-1.26, 2.528, -4.451], [-3.774, 2.529, -4.449], [-1.257, 5.025, -4.452], [1.257, 5.029, -4.455], [1.258, 2.528, -4.449], [-6.295, 5.029, -4.452], [-5.036, 7.553, -3.561], [-7.553, 5.036, -3.561], [-2.518, 5.036, -3.561], [-2.518, 7.553, -3.561], [-5.036, 5.036, -3.561], [0.0, 2.518, -3.561], [0.0, 5.036, -3.561], [-2.518, 2.518, -3.561], [-5.036, 8.812, -2.67], [0.0, 1.259, -2.67], [-2.518, 6.294, -2.67], [-5.036, 3.777, -2.67], [-5.036, 6.294, -2.67], [0.0, 3.777, -2.67], [0.0, 6.294, -2.67], [-2.518, 3.777, -2.67], [-3.777, 6.294, -1.78], [-3.777, 8.812, -1.78], [-1.259, 3.777, -1.78], [-1.259, 6.294, -1.78], [-3.777, 3.777, -1.78], [-6.294, 6.294, -1.78], [1.259, 3.777, -1.78], [-1.259, 1.259, -1.78], [-3.777, 7.553, -0.89], [-6.294, 5.036, -0.89], [-1.259, 5.036, -0.89], [-3.777, 2.518, -0.89], [-3.777, 5.036, -0.89], [-6.294, 7.553, -0.89], [1.259, 5.036, -0.89], [-1.259, 2.518, -0.89], [-2.518, 5.036, 0.0], [-2.518, 7.553, 0.0], [0.0, 2.518, 0.0], [0.0, 5.036, 0.0], [-2.518, 2.518, 0.0], [-5.036, 5.036, 0.0], [-5.036, 7.553, 0.0], [-7.553, 5.036, 0.0], [-2.518, 6.294, 0.89], [-5.036, 3.777, 0.89], [0.0, 3.777, 0.89], [0.0, 6.294, 0.89], [-2.518, 3.777, 0.89], [-5.036, 6.294, 0.89], [-5.036, 8.812, 0.89], [0.0, 1.259, 0.89], [-1.259, 3.777, 1.78], [-1.259, 6.294, 1.78], [-6.294, 6.294, 1.78], [1.259, 3.777, 1.78], [-1.259, 1.259, 1.78], [-3.777, 3.777, 1.78], [-3.777, 6.294, 1.78], [-3.777, 8.812, 1.78], [-1.259, 5.036, 2.67], [-1.259, 7.553, 2.67], [-6.294, 7.553, 2.67], [1.259, 5.036, 2.67], [-1.259, 2.518, 2.67], [-3.777, 5.036, 2.67], [-3.777, 7.553, 2.67], [-6.294, 5.036, 2.67], [0.0, 2.518, 3.561], [0.0, 5.036, 3.561], [-5.036, 5.036, 3.561], [-5.036, 7.553, 3.561], [-7.553, 5.036, 3.561], [-2.518, 2.518, 3.561], [-2.518, 5.036, 3.561], [-2.518, 7.553, 3.561], [0.004, 3.79, 4.445], [-5.033, 6.28, 4.446], [-2.517, 3.791, 4.446], [0.003, 6.281, 4.452], [-5.03, 3.789, 4.446], [-5.029, 8.827, 4.446], [0.0, 1.245, 4.448], [-2.518, 6.282, 4.448], [1.263, 3.791, 5.336], [-1.256, 3.79, 5.336], [-3.773, 3.79, 5.342], [-1.259, 6.281, 5.342], [-1.255, 1.245, 5.346], [-6.293, 6.285, 5.34], [-3.77, 8.826, 5.339], [-3.777, 6.282, 5.343], [1.261, 2.522, 6.178], [-1.253, 2.52, 6.178], [-1.258, 7.553, 6.179], [-3.775, 7.555, 6.18], [-1.261, 5.034, 6.286], [-6.294, 5.036, 6.284], [1.258, 5.033, 6.288], [-3.779, 5.035, 6.288], [-2.514, 2.519, 7.029], [0.003, 2.518, 7.034], [-5.034, 7.557, 7.034], [-2.516, 7.553, 7.034], [2.519, 5.037, 7.217], [-0.002, 5.034, 7.216], [-2.519, 5.033, 7.215], [-5.038, 5.035, 7.219], [0.001, 6.387, 8.023], [-5.033, 6.388, 8.027], [0.002, 1.351, 8.025], [-2.516, 6.382, 8.023], [0.004, 3.684, 8.025], [-5.036, 3.684, 8.03], [-5.032, 8.722, 8.027], [-2.516, 3.684, 8.028], [-6.292, 6.742, 8.842], [-3.775, 3.328, 8.838], [-1.261, 6.742, 8.836], [-3.773, 6.746, 8.835], [1.263, 3.331, 8.841], [-1.256, 3.322, 8.835], [-1.258, 1.704, 8.834], [-3.777, 8.366, 8.843], [-6.285, 6.315, 9.848], [-3.769, 3.763, 9.839], [-1.264, 6.313, 9.84], [-3.775, 6.312, 9.837], [1.268, 3.753, 9.848], [-1.259, 3.76, 9.835], [-3.78, 8.797, 9.847], [-1.259, 1.275, 9.838], [-1.304, 1.258, 12.761], [-6.968, 5.034, 12.767], [1.004, 4.196, 12.763], [-1.093, 3.355, 12.762], [-4.87, 5.873, 12.762], [0.794, 2.097, 12.766], [-0.883, 5.453, 12.766], [-3.191, 2.516, 12.767], [-4.66, 7.971, 12.766], [-2.982, 4.615, 12.766], [-5.08, 3.775, 12.761], [-2.772, 6.713, 12.763], [-0.033, 1.138, 14.659], [-5.278, 9.11, 14.659], [0.387, 5.335, 14.661], [-5.488, 7.012, 14.66], [-5.698, 4.915, 14.661], [0.177, 3.237, 14.66], [-3.599, 5.754, 14.66], [-1.711, 4.495, 14.66], [-1.921, 2.397, 14.661], [-3.809, 3.656, 14.659], [-1.501, 6.593, 14.659], [-3.39, 7.852, 14.66], [0.81, 2.087, 16.489], [-6.953, 5.024, 16.489], [-4.645, 7.961, 16.489], [-1.079, 3.346, 16.489], [-1.288, 1.248, 16.489], [1.02, 4.185, 16.489], [-2.967, 4.604, 16.489], [-3.176, 2.506, 16.489], [-0.869, 5.444, 16.489], [-4.855, 5.864, 16.489], [-5.065, 3.766, 16.489], [-2.757, 6.703, 16.489], [-0.031, 1.129, 18.29], [-5.276, 9.101, 18.29], [-5.486, 7.003, 18.289], [-1.92, 2.387, 18.29], [0.388, 5.325, 18.29], [0.179, 3.227, 18.29], [-3.808, 3.646, 18.29], [-1.5, 6.584, 18.29], [-1.71, 4.486, 18.289], [-5.696, 4.905, 18.289], [-3.388, 7.843, 18.29], [-3.598, 5.744, 18.29], [0.811, 2.091, 20.082], [-6.952, 5.028, 20.082], [-4.644, 7.966, 20.082], [-1.078, 3.35, 20.082], [-1.287, 1.252, 20.082], [1.021, 4.189, 20.082], [-2.966, 4.609, 20.082], [-3.176, 2.511, 20.082], [-0.868, 5.448, 20.082], [-4.854, 5.868, 20.082], [-5.064, 3.77, 20.082], [-2.756, 6.707, 20.082], [-0.031, 1.13, 21.876], [-5.276, 9.103, 21.875], [-5.486, 7.005, 21.875], [-1.919, 2.389, 21.875], [0.389, 5.326, 21.875], [0.179, 3.228, 21.875], [-3.807, 3.648, 21.875], [-1.499, 6.585, 21.875], [-1.709, 4.487, 21.875], [-5.695, 4.906, 21.875], [-3.388, 7.844, 21.875], [-3.597, 5.746, 21.875], [0.811, 2.09, 23.678], [-6.952, 5.027, 23.678], [-4.644, 7.964, 23.678], [-1.077, 3.348, 23.678], [-1.287, 1.25, 23.678], [1.021, 4.188, 23.678], [-2.966, 4.607, 23.678], [-3.176, 2.509, 23.678], [-0.868, 5.446, 23.678], [-4.854, 5.866, 23.678], [-5.064, 3.768, 23.678], [-2.756, 6.705, 23.678]]}}], "notes_on_the_results": {"notes": ["at hole barriers under 0.59 eV the Fermi level is inside r²SCAN's own valence band, whose holes may hold the barrier up"]}, "run_times": ["structure search with the learned potential PET-MAD, 3 runs (202 to 284 atoms): 1,060 to 3,762 s each on 16 vCPUs (AMD EPYC, Intel Xeon).", "r²SCAN relaxation in our DFT code, 2 runs (276 to 284 atoms): 218 to 385 s each on 16 vCPUs (AMD EPYC).", "r²SCAN single point in our DFT code, 2 runs (276 to 284 atoms): 766 to 1,150 s each on 16 vCPUs (AMD EPYC)."]}